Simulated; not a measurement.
{"formula": "Mg4TaNb3N8", "space_group": "R-3m", "property": "band gap", "method": {"name": "HSE06, without phonons or spin–orbit coupling, but for the values that name the coupling", "program": "dft", "known_error": "In our tests HSE06 closed several narrow gaps, of up to 0.3 eV, and an optical one of 0.75 eV. A zero can also be false where the real crystal has a lower symmetry."}, "notes": ["The calculation keeps the crystal's symmetry, so it could miss a gap that needs orbitals or charges to order, or atoms to pair."], "structure": {"cell": {"a": 6.104, "c": 15.495}, "sites": [["Mg", "3a", 0, 0, 0], ["Mg", "9e", 0.5, 0, 0], ["Ta", "3b", 0, 0, 0.5], ["Nb", "9d", 0.5, 0, 0.5], ["N", "6c", 0, 0, 0.2486], ["N", "18h", 0.1649, 0.8351, 0.5811]], "relaxed_in": "r²SCAN", "starting_structure": "a calculated one from the Alexandria database"}, "values": {"band_gap_eV": 0.0, "band_gap_with_spin_orbit_eV": 0.0}, "ground_state": {"method": "r²SCAN", "program": "dft", "energy_above_hull_meV_per_atom": 105, "band_gap_eV": 0.0, "band_gap_with_spin_orbit_eV": 0.0, "magnetic_order": "none"}, "notes_on_the_results": {"notes": ["When HSE06 is made self-consistent with spin–orbit coupling, there is still no gap."]}, "run_times": {"this_property": ["HSE06 single point with band energies (16 atoms, 108 k-points, bands at 6 k-points): 38 s on 16 vCPUs (AMD EPYC).", "HSE06 single point (16 atoms, 108 k-points): 15 s on 16 vCPUs (AMD EPYC).", "r²SCAN+SOC single point with band energies (16 atoms, 196 k-points, with a search for the band edges over many further k-points): 23 s on 16 vCPUs (AMD EPYC).", "HSE06+SOC single point with band energies (16 atoms, 108 k-points, bands at 3 k-points): 3.4 min on 32 vCPUs (AMD EPYC).", "Together these used 2.1 vCPU-hours."]}}